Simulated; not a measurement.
{"formula": "MnAuSe2", "space_group": "Ibam", "property": "Bader charges", "method": {"name": "r²SCAN+rVV10, with Bader's analysis of the density", "program": "our DFT code", "known_error": "In our tests on over 100 crystals, our DFT code's and VASP's mean charges of an element differed by 0.01 e in the median, and by about 0.3 e at most, in perchlorates, where our DFT code's match a calculation with all the electrons."}, "notes": ["A Bader charge is not an oxidation state: in a salt it's usually smaller, and in an alloy it also counts how the atoms share the space.", "Our own script averages the atoms' charges, and gives any maximum of the density on a bond between two like atoms of a non-metal or metalloid to those atoms.", "Electrons between the atoms, as in an electride, count as an atom's unless the density has a maximum there.", "The values leave out spin–orbit coupling.", "The remaining notes are on the crystal's structure and ground state.", "Without a U, r²SCAN+rVV10 can turn an insulating sulfide or selenide with moments into a metal, as r²SCAN did GaV₄S₈ in our tests, though most such metals had no gap in HSE06 either.", "r²SCAN+rVV10 can give a metal moments that are too large, or that the real one lacks, and can choose the wrong order."], "structure": {"cell": {"a": 5.317, "b": 11.344, "c": 6.151}, "sites": [["Mn", "4a", 0, 0, 0.25], ["Au", "4d", 0.5, 0, 0], ["Se", "8j", 0.1606, 0.1473, 0]], "relaxed_in": "r²SCAN+rVV10", "starting_structure": "a calculated one from the Alexandria database"}, "values": {"mean_charges_e": {"Mn": 1.07, "Au": -0.09, "Se": -0.49}, "mean_basin_volumes_Å3": {"Mn": 11.3, "Au": 24.9, "Se": 28.3}}, "ground_state": {"method": "r²SCAN+rVV10", "program": "our DFT code", "energy_above_hull_meV_per_atom": 79, "magnetic_order": "antiferromagnetic"}, "notes_on_the_results": {"notes": ["The remaining notes are on the crystal's structure and ground state.", "The crystal's relaxation began in space group C2/c with 8 atoms in the primitive cell, and ended within 0.03 Å of the higher symmetry of space group Ibam."]}, "run_times": {"this_property": ["Our DFT code, r²SCAN+rVV10 single point with Bader charges (16 atoms, 252 k-points, spin-polarised): 75 s on 16 vCPUs (AMD EPYC)."]}}